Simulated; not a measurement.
{"formula": "CsSn2Cl5", "space_group": "I4/mcm", "property": "vacancy", "of": {"defect": "Sn vacancy", "charge": 0}, "method": {"name": "r²SCAN+rVV10 supercell, relaxed in a fixed cell", "program": "dft", "known_error": "In 25 pure metals the vacancy's energy was 0.3 eV from the measured one on average and up to 1.1 eV off, and five vacancies other than O's in compounds with a gap were 0.2 to 1.1 eV too low; no alloy or metallic compound was checked, and of magnetic compounds only two oxides, whose O vacancies were 0.3 and 0.9 eV too high."}, "notes": ["Only the neutral defect was calculated, though in a crystal with a gap a charged one may cost less.", "The values leave out spin–orbit coupling.", "The remaining notes are on the crystal's structure and ground state.", "The gap of a halide in r²SCAN+rVV10 is typically 25 to 35% too narrow, by our tests."], "values": {"formation_energy_with_its_atom_put_in_its_element_eV": null, "element_as": null, "change_of_net_moment_muB": null}, "structure": {"cell": {"a": 8.067, "c": 14.77}, "sites": [["Cs", "4a", 0, 0, 0.25], ["Sn", "8h", 0.1788, 0.6788, 0], ["Cl", "4c", 0, 0, 0], ["Cl", "16l", 0.1643, 0.6643, 0.3738]], "relaxed_in": "r²SCAN+rVV10", "starting_structure": "a measured one from the Crystallography Open Database"}, "ground_state": {"method": "r²SCAN+rVV10", "program": "dft", "energy_above_hull_meV_per_atom": 0, "magnetic_order": "none"}, "notes_on_the_results": {"notes": ["Its energy isn't settled. Of the 46 atoms over 5.5 Å away, it moves 3 by more than the 0.5 Å that is allowed. The largest such move is Cl's 1.11 Å, so the supercell may be too small for it, or the crystal unstable. In a supercell of 64 atoms that repeats every 11.4 Å, the calculation gave 1.78 eV for the vacancy, against grey Sn (space group Fd-3m). The vacancy is set against the supercell relaxed without it, which lies 0.02 eV under the undistorted crystal. A lone vacancy's energy in this crystal may be very different, so nothing here counts as a value. A learned potential (PET-OMat) gave DFT its first guess. Four further starting structures for DFT had a new bond between two of the vacancy's anions. One of those gave the lowest form, though those anions moved apart again. Its lead over the other forms may include the crystal's own gain."]}, "run_times": {"this_property": ["The learned potential PET-OMat, relaxations of a supercell with a vacancy (63 atoms, 1 defect position): 56 s on 16 vCPUs (AMD EPYC).", "r²SCAN+rVV10 relaxation in a fixed cell, 12 runs (4 k-points): from 33 s (63 atoms, 8 steps) to 84 s (63 atoms, 15 steps) on 16 vCPUs (AMD EPYC), summing to 11 min.", "r²SCAN+rVV10 single point, 21 runs: from 20 s (63 atoms, 4 k-points) to 39 s (63 atoms, 4 k-points, spin-polarised) on 16 vCPUs (AMD EPYC), summing to 11 min.", "r²SCAN+rVV10 single point (16 atoms, 32 k-points): 13 s on 4 vCPUs (AMD EPYC).", "Together these used 6.0 vCPU-hours.", "Its runs, timed or not, include those on the perfect crystal, but not any shared ones behind its element's energy."]}}